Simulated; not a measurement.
{"material": "amorphous Hf₀.₇Sc₀.₃O₁.₈₅ on GaN", "family": "amorphous insulators on GaN and silicon carbide", "design": {"channel": "GaN", "host": "Hf", "guest": "Sc", "share": 0.3, "nitrogen": 0}, "what": "one cell of amorphous Hf₀.₇Sc₀.₃O₁.₈₅", "formula": "Hf24Sc10O63", "method": "Quenched from the melt with the learned potential PET-MAD, which also gave the vibrations, and relaxed with its cell in r²SCAN (our DFT code). The gap with vibrations is from one snapshot, so its difference from the gap at rest is noisy. A gap is at Γ. It passes over one filled level for every 20 anions, and up to as many empty ones that are spread over fewer than ten atoms. The optical permittivity is from r²SCAN in VASP.", "check_against_measurements": {"summary": "Barriers for holes were compared with 18 photoemission values from three groups, mostly of simple oxides on GaN. A change of insulator within one group's values was 0.63 eV off, against 1.03 eV for predicting no change, but among the metal oxides alone it was hardly better than predicting no change. Barriers for electrons failed the same check (1.6 eV off, no better than no change), and oxynitrides, the interface's own dipole and the other properties are unchecked.", "properties": {"barrier for holes": {"bar": "missed, with an error in a change of 0.63 eV, where 0.5 was allowed and predicting no change gives 1.03", "least_change_taken_as_resolved": "0.65 eV"}}, "failed": {"barrier for electrons": "an error in a change of 1.63 eV, against a bar of 0.50 and 1.60 for predicting no change"}}, "known_limit": "Against 12 measured cases on GaN and SiC, ten of this method's conduction edges were within about 0.8 eV, as often high as low. MgO's was about 3 eV too low, and that of an oxide of Al and Ti 1.5 eV too high. So a change in the barrier for electrons between insulators was no better than predicting none.", "caveats": ["By our own rule, a cell is partly crystallised if its cations' strongest Bragg peak is over half a perfect crystal's. Glassy ones have 0.15 to 0.4 of it, and some lie between.", "The hybrid's gaps of these glasses can miss those of real films by about 2 eV either way. Silica's is 9.9 eV against a measured 8.9 (Afanas'ev and Stesmans, 2000), and MgO's barriers on GaN are 2.3 eV for holes and 0.1 for electrons, against a measured 1.2 and 2.8 (Supardan and colleagues, 2019)."], "quench_ps": 13.8, "partly_crystallised": true, "density_g_cm3": 8.08, "optical_permittivity_zz": 4.338, "gap_ev": {"r2scan": 4.624, "hse06": 5.819, "dielectric_dependent_pbe0": 6.39, "dielectric_dependent_pbe0_with_vibrations": 6.128}, "cations": {"Hf": {"anions_around": 6.583, "median_bond_angstrom": 2.113}, "Sc": {"anions_around": 6.3, "median_bond_angstrom": 2.157}}, "largest_force_left_ev_angstrom": 0.062, "structure_from_learned_potential": {"lattice_angstrom": [[10.575, 0.0, 0.0], [0.0, 10.575, 0.0], [0.0, 0.0, 10.575]], "sites_fractional": [["Hf", 0.1792, 0.8183, 0.0989], ["O", 0.9694, 0.2294, 0.1106], ["O", 0.7109, 0.6628, 0.5607], ["O", 0.2782, 0.4259, 0.0342], ["Hf", 0.3184, 0.5225, 0.1951], ["Hf", 0.5244, 0.7754, 0.0973], ["Sc", 0.4856, 0.31, 0.7063], ["Hf", 0.0317, 0.7532, 0.5444], ["O", 0.1805, 0.6525, 0.2049], ["O", 0.646, 0.5127, 0.3727], ["O", 0.4935, 0.4727, 0.5824], ["Hf", 0.6426, 0.028, 0.3193], ["O", 0.4235, 0.2538, 0.5245], ["O", 0.5715, 0.5782, 0.8337], ["O", 0.0977, 0.9313, 0.6759], ["Sc", 0.994, 0.0353, 0.1822], ["Hf", 0.8104, 0.2104, 0.6843], ["O", 0.1288, 0.2131, 0.91], ["Hf", 0.514, 0.3723, 0.4017], ["O", 0.3694, 0.8905, 0.0763], ["O", 0.5343, 0.0905, 0.184], ["O", 0.0116, 0.9008, 0.4298], ["O", 0.3822, 0.9498, 0.829], ["O", 0.663, 0.8532, 0.2191], ["Sc", 0.8309, 0.5197, 0.5812], ["Hf", 0.3469, 0.0504, 0.2115], ["O", 0.8532, 0.3366, 0.535], ["O", 0.5488, 0.1128, 0.6851], ["Sc", 0.7519, 0.9152, 0.6094], ["Hf", 0.091, 0.3594, 0.0397], ["Hf", 0.3076, 0.5378, 0.5731], ["O", 0.5004, 0.3669, 0.9015], ["O", 0.1375, 0.4079, 0.2385], ["O", 0.1653, 0.3991, 0.5557], ["Hf", 0.0113, 0.6067, 0.8716], ["Hf", 0.1948, 0.2943, 0.392], ["O", 0.6292, 0.1396, 0.9546], ["Hf", 0.3871, 0.5278, 0.8923], ["O", 0.5065, 0.4121, 0.2032], ["O", 0.7835, 0.0303, 0.7705], ["Hf", 0.0388, 0.0543, 0.5336], ["O", 0.3267, 0.2236, 0.2861], ["O", 0.3231, 0.8904, 0.5942], ["O", 0.6021, 0.8514, 0.7121], ["O", 0.6361, 0.8663, 0.9725], ["Sc", 0.9972, 0.5666, 0.2581], ["Hf", 0.3456, 0.8136, 0.4167], ["O", 0.3636, 0.6621, 0.7353], ["O", 0.0889, 0.4324, 0.8503], ["O", 0.6674, 0.6351, 0.0722], ["O", 0.8928, 0.8139, 0.6652], ["O", 0.1381, 0.9155, 0.9103], ["Sc", 0.9452, 0.9185, 0.8356], ["O", 0.8363, 0.0861, 0.5255], ["Hf", 0.1562, 0.2991, 0.7333], ["Hf", 0.5604, 0.6743, 0.6717], ["O", 0.8549, 0.5351, 0.7719], ["O", 0.3345, 0.4642, 0.386], ["O", 0.3048, 0.1719, 0.747], ["O", 0.2138, 0.6887, 0.4862], ["O", 0.9069, 0.758, 0.9261], ["O", 0.9865, 0.5221, 0.0529], ["O", 0.3681, 0.1581, 0.0371], ["O", 0.2426, 0.8943, 0.2812], ["O", 0.8499, 0.2785, 0.8616], ["Hf", 0.5762, 0.9902, 0.8453], ["O", 0.8292, 0.6526, 0.2395], ["Hf", 0.8465, 0.2499, 0.3658], ["Hf", 0.3852, 0.0719, 0.586], ["O", 0.1048, 0.6757, 0.7106], ["Hf", 0.7103, 0.4963, 0.1923], ["O", 0.1708, 0.0404, 0.1116], ["Hf", 0.2542, 0.0743, 0.9231], ["O", 0.6753, 0.3481, 0.7055], ["O", 0.8085, 0.0928, 0.2441], ["O", 0.469, 0.6939, 0.5059], ["Sc", 0.5209, 0.262, 0.0648], ["O", 0.3154, 0.4238, 0.7403], ["O", 0.8678, 0.4104, 0.274], ["Sc", 0.6342, 0.7143, 0.382], ["O", 0.6497, 0.2297, 0.379], ["O", 0.6603, 0.8917, 0.4513], ["O", 0.961, 0.5994, 0.464], ["O", 0.4582, 0.7193, 0.277], ["O", 0.193, 0.6905, 0.9346], ["O", 0.7123, 0.3524, 0.0606], ["Hf", 0.8107, 0.1783, 0.0109], ["O", 0.438, 0.0005, 0.3983], ["O", 0.0301, 0.1803, 0.367], ["Hf", 0.2366, 0.8155, 0.7683], ["O", 0.8898, 0.0057, 0.0095], ["O", 0.0063, 0.1899, 0.6764], ["Sc", 0.8133, 0.7894, 0.0935], ["O", 0.9993, 0.8435, 0.157], ["O", 0.2113, 0.1319, 0.5126], ["Sc", 0.7074, 0.4388, 0.87], ["O", 0.4111, 0.6246, 0.0546]]}, "structure_after_r2scan": {"lattice_angstrom": [[10.543, -0.085, 0.279], [-0.085, 10.493, 0.007], [0.279, 0.007, 10.673]], "sites_fractional": [["Hf", 0.1846, 0.8152, 0.1018], ["O", 0.9574, 0.2301, 0.1111], ["O", 0.7133, 0.6606, 0.5553], ["O", 0.2743, 0.4264, 0.0372], ["Hf", 0.3177, 0.5195, 0.1985], ["Hf", 0.5284, 0.7722, 0.092], ["Sc", 0.4879, 0.3198, 0.7067], ["Hf", 0.0324, 0.747, 0.5518], ["O", 0.1799, 0.6503, 0.2075], ["O", 0.6388, 0.5117, 0.3675], ["O", 0.4913, 0.4746, 0.5798], ["Hf", 0.6397, 0.0268, 0.3149], ["O", 0.425, 0.2544, 0.5285], ["O", 0.5608, 0.5905, 0.8297], ["O", 0.0948, 0.9311, 0.6803], ["Sc", 0.9883, 0.0357, 0.1676], ["Hf", 0.8012, 0.2111, 0.6821], ["O", 0.1276, 0.2115, 0.9187], ["Hf", 0.5104, 0.3688, 0.3963], ["O", 0.3755, 0.8878, 0.0735], ["O", 0.5395, 0.094, 0.1791], ["O", 0.0079, 0.8939, 0.4421], ["O", 0.3836, 0.9546, 0.8226], ["O", 0.6625, 0.8548, 0.2083], ["Sc", 0.8233, 0.5139, 0.5926], ["Hf", 0.3506, 0.0509, 0.2107], ["O", 0.8554, 0.3347, 0.533], ["O", 0.5581, 0.125, 0.6825], ["Sc", 0.7593, 0.9102, 0.5989], ["Hf", 0.0871, 0.3632, 0.0477], ["Hf", 0.3064, 0.5374, 0.5757], ["O", 0.4994, 0.3742, 0.9011], ["O", 0.1357, 0.406, 0.2452], ["O", 0.1655, 0.3951, 0.5645], ["Hf", 0.0083, 0.6034, 0.8746], ["Hf", 0.1953, 0.2943, 0.3978], ["O", 0.629, 0.1427, 0.9461], ["Hf", 0.3718, 0.5395, 0.8925], ["O", 0.5077, 0.4113, 0.1999], ["O", 0.7813, 0.0253, 0.7665], ["Hf", 0.0404, 0.0541, 0.5346], ["O", 0.3326, 0.226, 0.289], ["O", 0.3235, 0.8911, 0.594], ["O", 0.5979, 0.8577, 0.6986], ["O", 0.635, 0.8638, 0.9596], ["Sc", 0.992, 0.5689, 0.2679], ["Hf", 0.3501, 0.8139, 0.4155], ["O", 0.3593, 0.6643, 0.7285], ["O", 0.0849, 0.4293, 0.8589], ["O", 0.6788, 0.6276, 0.064], ["O", 0.8882, 0.8058, 0.6728], ["O", 0.14, 0.9127, 0.9139], ["Sc", 0.9416, 0.9168, 0.8307], ["O", 0.838, 0.0869, 0.5275], ["Hf", 0.1514, 0.2946, 0.7399], ["Hf", 0.556, 0.6783, 0.6634], ["O", 0.8553, 0.5397, 0.7791], ["O", 0.333, 0.4632, 0.3881], ["O", 0.3007, 0.1701, 0.7471], ["O", 0.2153, 0.6873, 0.4892], ["O", 0.9117, 0.7581, 0.9294], ["O", 0.9846, 0.5265, 0.0615], ["O", 0.3689, 0.1565, 0.0373], ["O", 0.2482, 0.8907, 0.2818], ["O", 0.8495, 0.2795, 0.8513], ["Hf", 0.5799, 0.9904, 0.8397], ["O", 0.8199, 0.6559, 0.2487], ["Hf", 0.8495, 0.2461, 0.3661], ["Hf", 0.389, 0.0741, 0.5917], ["O", 0.1047, 0.6757, 0.7174], ["Hf", 0.7122, 0.4921, 0.1902], ["O", 0.1747, 0.0363, 0.1164], ["Hf", 0.2545, 0.0747, 0.9263], ["O", 0.6798, 0.3682, 0.704], ["O", 0.818, 0.0798, 0.261], ["O", 0.471, 0.6961, 0.5008], ["Sc", 0.5189, 0.2661, 0.0593], ["O", 0.3121, 0.4238, 0.7453], ["O", 0.8652, 0.4107, 0.274], ["Sc", 0.6421, 0.7124, 0.3746], ["O", 0.6513, 0.2295, 0.3738], ["O", 0.6686, 0.8902, 0.4435], ["O", 0.9613, 0.5946, 0.4685], ["O", 0.4608, 0.7183, 0.2739], ["O", 0.2078, 0.684, 0.9342], ["O", 0.7127, 0.3516, 0.0555], ["Hf", 0.8079, 0.1822, 0.9989], ["O", 0.4422, 0.0003, 0.3969], ["O", 0.035, 0.1812, 0.3718], ["Hf", 0.2376, 0.8193, 0.7657], ["O", 0.8851, 0.0056, 0.0076], ["O", 0.0029, 0.1869, 0.6777], ["Sc", 0.8198, 0.787, 0.0972], ["O", 0.0, 0.8407, 0.1575], ["O", 0.2161, 0.1284, 0.5129], ["Sc", 0.6934, 0.4563, 0.8759], ["O", 0.4163, 0.6192, 0.057]]}, "run_times": ["r²SCAN and HSE06 on the channel's crystal in our DFT code (4 atoms): 11 s on 16 vCPUs (Intel Xeon).", "melt, quench and vibrations of the glass with PET-MAD, 6 runs (97 atoms): 1,925 to 2,149 s each on 4 vCPUs (AMD EPYC).", "r²SCAN relaxation of the glass in our DFT code, 6 runs (97 atoms): 108 to 354 s each on 16 vCPUs (AMD EPYC, Intel Xeon).", "levels of the glass in our DFT code, once with HSE06 and twice with dielectric-dependent PBE0, 6 runs (97 atoms): 325 to 1,279 s each on 16 vCPUs (AMD EPYC, Intel Xeon).", "melt and quench of the insulator on the channel with PET-MAD, 10 runs (291 atoms): 1,119 to 1,877 s each on 16 vCPUs (AMD EPYC).", "r²SCAN relaxation of the stack in our DFT code, 10 runs (381 atoms): 433 to 1,023 s each on 16 vCPUs (AMD EPYC, Intel Xeon)."]}